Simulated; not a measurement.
{"material": "amorphous Ta₈₃Hf₁₁Ti₆ oxide", "family": "amorphous high-κ oxides", "design": {"base": "Ta", "second": "Hf", "second_percent": 11, "third": "Ti", "third_percent": 6, "fourth": null, "fourth_percent": 0, "nitrogen": 0}, "nominal_atomic_percent": {"Hf": 3.22, "O": 70.72, "Ta": 24.3, "Ti": 1.76}, "method": "One cell of this glass, which learned potentials quenched from the melt and DFT then relaxed. One cell's values scatter about the glass's. Springs kept the hot anions from pairing. So fast a quench leaves more disorder than a real glass has, and the composition may really crystallise or unmix. VASP then calculated the cells in r²SCAN+rVV10 at one k-point, without spin. A cell counts as relaxed if no force is over 0.15 eV/Å. A learned potential proposes how the ions follow a strain or a field, and directions in which it slides are pinned. That can leave one cell's modulus a fifth too high. The moduli are Voigt's averages, an upper bound. Neighbours are counted within 1.32 times the cation's usual distance to its three nearest anions, and their means are over the cations. The mean bond length averages each kind of bond's median. The formation energy is from the elements' crystals and molecules, whose runs had their own cutoff and k-meshes, with no correction. The electrons' responses are plain r²SCAN's. The spectrum is of independent electrons on a finer mesh, with the empty bands raised by HSE06's shift. Tauc's line is fitted where α is 30,000 to 200,000 per cm, and no gap is given where it ends well below the cells' lowest transitions. The index is at 633 nm, from ε∞ in a finite field, with that spectrum's dispersion.", "check_against_measurements": {"summary": "Against measurements on dense films and bulk glasses of oxides and oxynitrides, this method's mean error, and its root-mean-square error in a change, were: density 1% low and 5% (45 cases); Young's modulus 18% low and 21% (29 cases); index 1% high and 3% (34 cases); dielectric constant κ 3% low and 37% (76 cases); Tauc gap 13% low and 23% (31 cases, and 1 with no value). Over amorphous materials of all sorts, they were 1% high and 2% for 50 bond lengths, and 1% high and 13% for 53 coordination numbers. No formation energy or thermal conductivity was compared.", "properties": {"density": {"bar": "met", "least_change_taken_as_resolved": "12%"}, "Young's modulus": {"bar": "missed, with an error in a change of 21% (23% among films), against a bar of 11% and 64% for predicting no change", "least_change_taken_as_resolved": "26%"}, "refractive index": {"bar": "missed, with an error in a change of 4.1% among films, against a bar of 3.5% and 19% for predicting no change", "least_change_taken_as_resolved": "7%"}, "dielectric constant κ": {"bar": "missed, with an error in a change of 37% (45% among films), against a bar of 15% and 90% for predicting no change", "least_change_taken_as_resolved": "57%"}, "Tauc gap": {"bar": "missed, with an error in a change of 23%, against a bar of 9% and 39% for predicting no change", "least_change_taken_as_resolved": "26%"}, "mean bond length": {"bar": "missed, with an error in a change of 2.7% among films, against a bar of 2% and 22% for predicting no change", "least_change_taken_as_resolved": "4%"}, "mean coordination number": {"bar": "missed, with an error in a change of 13% (15% among films), against a bar of 10% and 69% for predicting no change", "least_change_taken_as_resolved": "17%"}}}, "atoms_in_the_cell": {"Hf": 3, "O": 70, "Ta": 24, "Ti": 2}, "density_g_per_cm3": 7.331, "youngs_modulus_gpa": 86.677, "mean_coordination": 5.655, "mean_bond_length_angstrom": 1.975, "formation_energy_ev_per_atom": -3.098, "bulk_modulus_gpa": 65.75, "shear_modulus_gpa": 33.851, "failures": [], "structure_from_the_learned_potential": {"cubic_cell_side_angstrom": 11.219, "positions_angstrom": {"Hf": [[7.095, 10.496, 9.923], [6.432, 2.072, 2.777], [10.293, 6.158, 1.503]], "O": [[4.746, 1.68, 6.998], [4.755, 3.329, 10.465], [8.016, 1.218, 9.816], [6.681, 10.644, 7.912], [7.62, 8.488, 10.21], [4.776, 9.406, 9.123], [5.214, 0.507, 2.334], [7.284, 4.402, 10.465], [8.453, 6.572, 8.913], [0.726, 3.297, 1.997], [0.586, 9.907, 2.833], [3.677, 8.047, 0.305], [8.466, 7.786, 6.762], [8.429, 5.428, 5.296], [1.337, 4.955, 9.111], [0.469, 0.0, 10.11], [7.496, 8.568, 4.29], [3.178, 10.306, 3.294], [4.55, 3.057, 2.947], [0.524, 6.084, 3.683], [9.115, 2.054, 5.94], [9.266, 10.125, 9.158], [3.07, 10.862, 0.357], [10.649, 8.342, 4.987], [5.933, 6.422, 3.862], [1.821, 0.076, 5.206], [6.886, 4.138, 3.043], [10.632, 0.481, 1.259], [10.995, 7.524, 8.701], [6.365, 5.369, 7.152], [5.298, 8.753, 2.534], [9.014, 10.684, 5.987], [4.401, 10.152, 6.295], [3.778, 4.089, 8.119], [3.556, 5.374, 2.729], [7.059, 0.772, 4.304], [8.597, 6.377, 2.841], [9.303, 10.4, 3.477], [0.992, 6.155, 0.784], [0.833, 5.957, 6.379], [10.255, 3.958, 4.303], [9.568, 4.295, 1.89], [2.04, 3.698, 4.215], [10.464, 8.929, 11.205], [5.833, 10.139, 0.26], [9.204, 6.62, 11.191], [5.711, 6.724, 9.551], [2.186, 2.358, 10.111], [2.095, 8.444, 5.079], [10.979, 1.319, 3.674], [4.196, 4.876, 5.622], [2.98, 11.219, 8.551], [6.517, 3.08, 8.277], [8.637, 10.812, 0.311], [2.769, 7.475, 8.4], [2.748, 4.21, 0.748], [3.388, 5.918, 10.463], [8.155, 8.817, 1.758], [10.57, 7.989, 2.322], [2.426, 1.464, 2.368], [6.564, 6.649, 1.025], [2.292, 7.704, 2.419], [8.647, 2.094, 2.948], [9.263, 4.418, 7.703], [6.018, 3.333, 5.166], [0.489, 3.321, 6.528], [6.752, 2.174, 0.825], [5.485, 0.865, 9.656], [9.968, 2.463, 0.029], [10.327, 1.679, 8.702]], "Ta": [[8.858, 0.765, 4.51], [10.098, 2.818, 7.298], [4.55, 10.24, 1.545], [4.917, 11.198, 7.836], [8.094, 5.88, 7.093], [5.289, 3.564, 6.923], [9.479, 8.352, 9.724], [0.6, 4.584, 4.986], [8.938, 8.929, 5.372], [4.191, 7.771, 9.705], [10.314, 2.434, 1.92], [6.84, 7.698, 2.662], [2.679, 3.355, 2.418], [7.314, 6.235, 10.54], [2.795, 6.355, 1.143], [9.769, 9.776, 1.662], [3.146, 4.044, 9.87], [2.239, 0.496, 10.135], [6.506, 2.51, 10.187], [5.087, 4.771, 4.023], [1.357, 0.295, 3.413], [1.191, 6.474, 8.133], [0.873, 7.992, 3.654], [9.872, 0.728, 10.467]], "Ti": [[3.11, 9.942, 5.068], [8.54, 4.733, 3.566]]}}, "structure_relaxed_by_dft": {"cubic_cell_side_angstrom": 11.134, "positions_angstrom": {"Hf": [[7.015, 10.376, 9.829], [6.322, 2.005, 2.841], [10.277, 6.053, 1.541]], "O": [[4.675, 1.662, 6.864], [4.733, 3.383, 10.375], [7.931, 1.197, 9.754], [6.698, 10.649, 7.797], [7.571, 8.404, 10.171], [4.967, 9.331, 9.066], [5.122, 0.447, 2.41], [7.291, 4.326, 10.423], [8.438, 6.528, 8.881], [0.664, 3.376, 1.952], [0.546, 9.828, 2.828], [3.715, 8.043, 0.263], [8.398, 7.779, 6.763], [8.523, 5.38, 5.306], [1.345, 4.989, 8.978], [0.494, 11.121, 10.045], [7.397, 8.532, 4.329], [3.085, 10.239, 3.316], [4.459, 3.019, 2.89], [0.474, 6.011, 3.552], [8.933, 2.135, 5.906], [9.189, 10.054, 9.099], [3.031, 10.756, 0.38], [10.566, 8.234, 4.964], [5.97, 6.335, 3.916], [1.765, 0.088, 5.219], [6.79, 4.099, 2.949], [10.548, 0.482, 1.288], [10.956, 7.534, 8.586], [6.332, 5.331, 7.038], [5.202, 8.612, 2.567], [9.053, 10.654, 6.02], [4.428, 10.012, 6.214], [3.746, 4.04, 8.01], [3.527, 5.366, 2.678], [6.986, 0.712, 4.353], [8.55, 6.353, 2.859], [9.226, 10.273, 3.526], [0.996, 6.207, 0.695], [0.834, 5.92, 6.239], [10.154, 3.848, 4.114], [9.349, 4.259, 1.827], [2.027, 3.666, 4.179], [10.426, 8.913, 11.129], [5.801, 10.087, 0.312], [9.183, 6.597, 0.02], [5.732, 6.608, 9.451], [2.213, 2.318, 9.99], [2.083, 8.332, 5.089], [10.848, 1.307, 3.683], [4.163, 4.826, 5.567], [2.99, 10.976, 8.453], [6.462, 3.044, 8.204], [8.554, 10.724, 0.339], [2.837, 7.477, 8.25], [2.692, 4.243, 0.693], [3.399, 5.924, 10.336], [8.07, 8.761, 1.78], [10.488, 7.918, 2.288], [2.34, 1.469, 2.29], [6.5, 6.575, 1.056], [2.299, 7.708, 2.388], [8.511, 2.015, 2.914], [9.19, 4.402, 7.75], [5.968, 3.248, 5.048], [0.413, 3.28, 6.43], [6.603, 2.103, 0.861], [5.378, 0.867, 9.563], [9.852, 2.439, 0.037], [10.246, 1.607, 8.64]], "Ta": [[8.794, 0.774, 4.524], [9.963, 2.795, 7.285], [4.487, 10.101, 1.56], [4.913, 11.128, 7.732], [8.059, 5.867, 7.065], [5.261, 3.534, 6.838], [9.44, 8.275, 9.663], [0.547, 4.515, 4.904], [8.889, 8.916, 5.358], [4.244, 7.709, 9.575], [10.174, 2.447, 1.929], [6.809, 7.647, 2.698], [2.613, 3.354, 2.353], [7.302, 6.169, 10.521], [2.797, 6.365, 1.084], [9.706, 9.699, 1.678], [3.108, 4.032, 9.761], [2.269, 0.446, 10.023], [6.461, 2.487, 10.147], [5.034, 4.731, 3.95], [1.34, 0.301, 3.404], [1.233, 6.497, 7.977], [0.872, 7.931, 3.626], [9.8, 0.684, 10.397]], "Ti": [[3.047, 9.864, 5.1], [8.411, 4.709, 3.554]]}}, "run_times": ["melt and quench on the learned potential PET-MAD-S 1.6 (with VASP's single points, to correct its pressure), 6 runs (99 atoms): 5,503 to 7,872 s each on 4 vCPUs (AMD EPYC).", "r²SCAN+rVV10 relaxation in VASP, 6 runs (99 atoms): 983 to 4,761 s each on 16 vCPUs (AMD EPYC, Intel Xeon).", "r²SCAN response to a field in VASP, 4 runs (99 atoms): 1,468 to 2,932 s each on 16 vCPUs (AMD EPYC, Intel Xeon).", "r²SCAN+rVV10 force constants in VASP, 4 runs (99 atoms): 444 to 911 s each on 16 vCPUs (AMD EPYC, Intel Xeon).", "r²SCAN+rVV10 elastic constants in VASP, 5 runs (99 atoms): 909 to 1,899 s each on 16 vCPUs (AMD EPYC, Intel Xeon).", "HSE06 levels in VASP, 4 runs (99 atoms): 170 to 355 s each on 16 vCPUs (AMD EPYC, Intel Xeon).", "r²SCAN optical spectrum in VASP, 4 runs (99 atoms): 588 to 1,003 s each on 16 vCPUs (AMD EPYC, Intel Xeon).", "r²SCAN+rVV10 elastic constants in VASP, with no result: 1,108 s on 16 vCPUs (Intel Xeon)."]}